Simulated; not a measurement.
{"formula": "Mg2CoSi2", "space_group": "C2/m", "property": "electric field gradients and quadrupole couplings", "method": {"name": "r²SCAN", "program": "dft", "known_error": "In our tests on 74 crystals, 83 quadrupole couplings of various elements lay typically 10% from the measured ones, and within 25% four times in five, though small ones can be far off."}, "notes": ["The gradients are for atoms at rest. Vzz is the tensor's principal value of largest size. A coupling is the size of eQVzz/h, for the isotope's tabulated quadrupole moment Q (Stone, IAEA, INDC(NDS)-0833, 2021). A site's number counts its element's sites in the structure's order.", "The remaining notes are on the crystal's structure and ground state.", "r²SCAN puts the magnetic metals Cr, Fe and Co too low in energy beside many of their compounds, so one that has been made can seem unstable, most of all where that element is among its competing phases."], "caution": "Some of these results are doubtful; see the notes after them.", "values": {"sites": {"Mg1": {"Vzz_1e21_V_per_m2": -0.46, "asymmetry": 0.41, "isotope": "25Mg", "quadrupole_coupling_size_MHz": 2.23, "highest_NQR_line_MHz": 0.65}, "Mg2": {"Vzz_1e21_V_per_m2": 0.48, "asymmetry": 0.54, "isotope": "25Mg", "quadrupole_coupling_size_MHz": 2.33, "highest_NQR_line_MHz": 0.665}, "Co": {"Vzz_1e21_V_per_m2": -5.17, "asymmetry": 0.26, "Vzz_axis": "towards a neighbouring Si", "isotope": "59Co", "quadrupole_coupling_size_MHz": 52.5, "highest_NQR_line_MHz": 11.2}, "Si1": {"Vzz_1e21_V_per_m2": 2.45, "asymmetry": 0.99}, "Si2": {"Vzz_1e21_V_per_m2": -2.51, "asymmetry": 0.12}}}, "structure": {"cell": {"a": 9.628, "b": 3.959, "c": 9.311, "beta": 118.92}, "sites": [["Mg", "4i", 0.0027, 0, 0.1734], ["Mg", "4i", 0.1931, 0, 0.6048], ["Co", "4i", 0.2728, 0, 0.1269], ["Si", "4i", 0.355, 0, 0.9388], ["Si", "4i", 0.4973, 0, 0.6262]], "relaxed_in": "r²SCAN", "starting_structure": "a calculated one from the Alexandria database"}, "ground_state": {"method": "r²SCAN", "program": "dft", "energy_above_hull_meV_per_atom": 75, "magnetic_order": "none"}, "notes_on_the_results": {"notes": ["By Löwdin's projections, Co's d orbitals hold 8.16 electrons, and dxy + dx²−y² − (dxz + dyz)/2 − dz² is −0.14, with z along the axis of Vzz. These counts move charge from anions to cations, so they compare only between sites with like neighbours, and to about 0.03 electron. A positive imbalance makes Vzz more positive, but uneven p orbitals, which aren't counted, often outweigh it.", "At Mg1, Mg2, Si1 and Si2, a coarser mesh of k-points may change the gradient by up to a quarter, or by 0.04 × 10²¹ V/m² where it is small.", "Where the asymmetry is near 1, Vzz's sign and axis say little."]}, "run_times": {"this_property": ["r²SCAN single point with electric field gradients, 2 runs (10 atoms): 13 s (1,280 k-points) and 26 s (3,072 k-points) on 16 vCPUs (AMD EPYC).", "r²SCAN single point (10 atoms, 675 k-points): 12 s on 16 vCPUs (AMD EPYC).", "Together these used 14 vCPU-minutes."]}}